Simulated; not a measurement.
{"formula": "BiOF", "space_group": "P4/nmm", "property": "shifts of the vibrations at Γ with pressure", "method": {"name": "harmonic modes at Γ, from force constants by perturbation theory in r²SCAN, in cells with 2% less and more volume, with the shape and atoms relaxed", "program": "Our DFT code, with our own scripts for the modes and their slopes", "known_error": "In our tests on 14 insulators without moments, half of 62 measured slopes, all under 10 cm⁻¹ per GPa, were met within 0.4, and nine in ten within 1.1."}, "notes": ["A Grüneisen parameter is −d ln ν/d ln V, and a slope is that times the frequency over the bulk modulus, both at zero pressure and 0 K.", "A line whose frequency is imaginary or zero is given no shift.", "Under 50 cm⁻¹ neither a Grüneisen parameter nor a slope counts as a value, since a small error in the forces can change them much.", "In our tests, two codes' Grüneisen parameters differed by up to 0.15 for lines above 170 cm⁻¹, and mostly by up to 0.4 for those from 90 to 150, and none under 90 was compared. For a line near 90 cm⁻¹ that pressure softens fast, they were −5.9 and −4.4.", "Polar modes are taken at their transverse frequencies.", "A negative frequency is an imaginary one.", "The vibrations are calculated without spin–orbit coupling, which can shift them with such heavy atoms.", "The remaining notes are on the crystal's structure and ground state.", "With spin–orbit coupling a gap in r²SCAN is usually too narrow, so it needn't be nearer the real one than the gap without."], "caution": "Some of these results are doubtful; see the notes after them.", "structure": {"origin_choice": 2, "cell": {"a": 3.741, "c": 6.217}, "sites": [["Bi", "2c", 0.25, 0.25, 0.2077], ["O", "2a", 0.75, 0.25, 0], ["F", "2c", 0.25, 0.25, 0.6531]], "relaxed_in": "r²SCAN", "starting_structure": "a measured one from the Crystallography Open Database"}, "values": {"highest_mode_slope_cm-1_per_GPa": 3.7, "highest_mode_gruneisen_parameter": 0.69, "least_gruneisen_parameter_of_modes_from_50_cm-1": 0.69, "modes": [{"frequency_cm-1": -17, "symmetry": "Eu", "allowed_in": "infrared", "gruneisen_parameter": null, "slope_cm-1_per_GPa": null, "kinetic_energy_and_motion": "F 86%"}, {"frequency_cm-1": 40, "symmetry": "Eg", "allowed_in": "Raman", "gruneisen_parameter": null, "slope_cm-1_per_GPa": null, "kinetic_energy_and_motion": "Bi 74%, F 26%"}, {"frequency_cm-1": 132, "symmetry": "Eg", "allowed_in": "Raman", "gruneisen_parameter": 1.6, "slope_cm-1_per_GPa": 2.1, "kinetic_energy_and_motion": "F 74%, Bi 26%"}, {"frequency_cm-1": 157, "symmetry": "A2u", "allowed_in": "infrared", "gruneisen_parameter": 3.5, "slope_cm-1_per_GPa": 5.4, "kinetic_energy_and_motion": "F 86%"}, {"frequency_cm-1": 169, "symmetry": "A1g", "allowed_in": "Raman", "gruneisen_parameter": 2.5, "slope_cm-1_per_GPa": 4.2, "kinetic_energy_and_motion": "Bi 79%, F 21%"}, {"frequency_cm-1": 234, "symmetry": "A1g", "allowed_in": "Raman", "gruneisen_parameter": 1.22, "slope_cm-1_per_GPa": 2.8, "kinetic_energy_and_motion": "F 79%, Bi 21%"}, {"frequency_cm-1": 336, "symmetry": "Eu", "allowed_in": "infrared", "gruneisen_parameter": 1.24, "slope_cm-1_per_GPa": 4.1, "kinetic_energy_and_motion": "O 90%; stretches Bi–O"}, {"frequency_cm-1": 430, "symmetry": "B1g", "allowed_in": "Raman", "gruneisen_parameter": 0.75, "slope_cm-1_per_GPa": 3.2, "kinetic_energy_and_motion": "O 100%; stretches Bi–O"}, {"frequency_cm-1": 516, "symmetry": "Eg", "allowed_in": "Raman", "gruneisen_parameter": 0.94, "slope_cm-1_per_GPa": 4.8, "kinetic_energy_and_motion": "O 100%; stretches Bi–O"}, {"frequency_cm-1": 536, "symmetry": "A2u", "allowed_in": "infrared", "gruneisen_parameter": 0.69, "slope_cm-1_per_GPa": 3.7, "kinetic_energy_and_motion": "O 90%; stretches Bi–O"}], "bulk_modulus_GPa": 101, "percent_change_of_axes_for_1_percent_of_volume": {"a": 0.25, "c": 0.49}}, "ground_state": {"method": "r²SCAN", "program": "our DFT code", "energy_above_hull_meV_per_atom": 0, "magnetic_order": "none"}, "repeats": [{"of": "the vibrations' shifts with pressure", "report": ["Where the record gives no value, any figure that this repeat has for it isn't a value either.", "The three cells' force constants were calculated again, by displacements in VASP with r²SCAN, which gives a Grüneisen parameter of 0.93 at 518 cm⁻¹ and 0.69 at 538 cm⁻¹. The strained cells and the bulk modulus are the first calculation's, and weren't repeated."]}], "notes_on_the_results": {"notes": ["The lowest frequency is too near zero to tell whether the crystal would distort, since for such a vibration a real one under 46 cm⁻¹ can't be told from an imaginary one.", "Its harmonic spectrum, by frozen waves, has a mode of 54i cm⁻¹ at M, so the crystal may distort at 0 K, and all of this is for the undistorted structure.", "The remaining notes are on the crystal's structure and ground state.", "Without spin–orbit coupling, a wide gap in r²SCAN of an oxide of Bi is typically within about 10% of the measured edge of absorption."]}, "run_times": {"this_property": ["Our DFT code, r²SCAN relaxation in a fixed cell, 7 runs (6 atoms, 392 k-points): from 8 s (1 step) to 15 s (4 steps) on 4 vCPUs (AMD EPYC), summing to 83 s.", "Our DFT code, r²SCAN DFPT Γ-point phonons with their ground state, 3 runs (6 atoms, 100 k-points): 19 to 21 s each on 4 vCPUs (AMD EPYC), summing to 60 s.", "Together these used 9.5 vCPU-minutes."]}}